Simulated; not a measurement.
{"material": "amorphous Sb₁₈In₁₂Ge₁₁Te₅₉", "family": "selector and phase-change alloys", "design": {"base": "Te", "second": "Sb", "second_percent": 18, "third": "Ge", "third_percent": 11, "fourth": "In", "fourth_percent": 12}, "nominal_atomic_percent": {"Ge": 11.0, "In": 12.0, "Sb": 18.0, "Te": 59.0}, "method": "One cell of this glass, which learned potentials quenched from the melt and DFT then relaxed. One cell's values scatter about the glass's. The melts were cooled under a load, which was chosen to bring six trial glasses near their measured densities. So fast a quench leaves more disorder than a real glass has, and the composition may really crystallise or unmix. VASP then calculated the cells in r²SCAN+rVV10 at one k-point, without spin. A cell counts as relaxed if no force is over 0.15 eV/Å. A learned potential proposes how the ions follow a strain or a field, and directions in which it slides are pinned. That can leave one cell's modulus a fifth too high. The moduli are Voigt's averages, an upper bound. Neighbours are counted within 0.4 Å of the sum of their covalent radii but not across four-membered rings, and their means are over the atoms. The mean bond length averages each kind of bond's median. The formation energy is from the elements' crystals and molecules, whose runs had their own cutoff and k-meshes, with no correction. The electrons' responses are plain r²SCAN's. The spectrum is of independent electrons on a finer mesh, with the empty bands raised by HSE06's shift. Tauc's line is fitted where α is 100,000 to 400,000 per cm. The index is at 1550 nm, from that spectrum alone. The index leaves out the defects' absorption, below the Tauc gap or under 0.25 eV in r²SCAN. A nearly gapless cell's index can be a fifth from the others'.", "check_against_measurements": {"summary": "Against measurements on chalcogenide films and glasses, this method's mean error, and its root-mean-square error in a change, were: density 3% low and 4% (32 cases, and 1 with no value); Young's modulus 14% low and 20% (32 cases); index 7% high and 11% (18 cases); dielectric constant κ 4% high and 24% (8 cases, and 2 with no value); Tauc gap 22% low and 29% (27 cases). Over amorphous materials of all sorts, they were 1% high and 2% for 50 bond lengths, and 1% high and 13% for 53 coordination numbers. Between like materials the Tauc gap did no better than predicting no change. There were too few cases to judge dielectric constant κ. No formation energy or thermal conductivity was compared.", "properties": {"density": {"bar": "met", "least_change_taken_as_resolved": "10%"}, "Young's modulus": {"bar": "missed, with an error in a change of 20%, against a bar of 13% and 44% for predicting no change", "least_change_taken_as_resolved": "22%"}, "refractive index": {"bar": "missed, with an error in a change of 11%, against a bar of 3.5% and 22% for predicting no change", "least_change_taken_as_resolved": "13%"}, "mean bond length": {"bar": "missed, with an error in a change of 2.7% among films, against a bar of 2% and 22% for predicting no change", "least_change_taken_as_resolved": "4%"}, "mean coordination number": {"bar": "missed, with an error in a change of 13% (15% among films), against a bar of 10% and 69% for predicting no change", "least_change_taken_as_resolved": "17%"}}, "failed": {"Tauc gap, between like materials": "an error in a change of 29%, against a bar of 9% and 24% for predicting no change"}}, "atoms_in_the_cell": {"Ge": 11, "In": 12, "Sb": 18, "Te": 59}, "density_g_per_cm3": 5.812, "youngs_modulus_gpa": 24.106, "mean_coordination": 2.94, "mean_bond_length_angstrom": 2.849, "formation_energy_ev_per_atom": -0.084, "bulk_modulus_gpa": 20.596, "shear_modulus_gpa": 9.237, "failures": [], "structure_from_the_learned_potential": {"cubic_cell_side_angstrom": 14.866, "positions_angstrom": {"Ge": [[3.161, 1.316, 11.111], [8.627, 3.815, 8.098], [2.894, 10.241, 6.895], [2.941, 6.939, 0.801], [1.011, 0.435, 2.692], [13.641, 1.39, 11.547], [14.014, 10.984, 2.24], [7.012, 7.585, 0.799], [5.213, 11.124, 9.951], [11.137, 14.102, 14.302], [4.835, 8.616, 9.886]], "In": [[6.123, 3.633, 8.963], [4.412, 1.547, 0.354], [11.507, 6.847, 8.967], [1.283, 12.415, 9.785], [8.799, 9.961, 8.308], [8.392, 1.284, 12.906], [11.696, 10.338, 11.325], [5.937, 4.753, 3.142], [0.834, 4.046, 13.938], [2.154, 3.321, 9.569], [11.338, 14.257, 9.387], [10.842, 8.721, 14.514]], "Sb": [[3.92, 2.142, 5.85], [0.604, 8.567, 4.741], [1.889, 12.857, 1.663], [8.227, 6.999, 11.974], [7.916, 2.587, 3.48], [13.243, 6.215, 2.64], [7.38, 14.115, 1.369], [10.061, 3.282, 10.31], [12.878, 0.74, 5.344], [6.286, 9.85, 14.282], [10.076, 11.904, 3.128], [0.289, 0.323, 7.107], [12.567, 2.54, 1.371], [0.939, 9.617, 13.698], [11.612, 4.245, 5.682], [3.369, 6.288, 6.921], [4.818, 9.249, 3.759], [7.964, 14.121, 7.323]], "Te": [[11.275, 8.145, 3.598], [7.028, 12.442, 5.225], [1.176, 14.565, 11.636], [13.976, 5.685, 8.376], [3.125, 6.984, 3.948], [9.15, 2.097, 6.201], [1.891, 6.69, 13.153], [8.543, 13.38, 13.624], [14.143, 2.922, 3.956], [0.177, 12.403, 14.374], [3.838, 9.766, 0.885], [3.728, 12.428, 8.13], [12.827, 10.252, 4.673], [13.236, 8.458, 12.824], [1.636, 9.862, 10.902], [2.35, 14.549, 5.188], [9.6, 5.992, 6.983], [8.451, 10.034, 5.564], [5.075, 8.791, 6.791], [11.619, 9.652, 8.6], [7.378, 7.641, 9.249], [10.487, 4.875, 3.204], [7.185, 2.202, 0.495], [13.56, 13.969, 3.156], [5.206, 7.894, 12.497], [5.398, 14.761, 11.552], [14.291, 12.556, 7.707], [4.275, 13.662, 0.407], [3.522, 3.08, 13.095], [1.011, 8.69, 7.737], [9.102, 9.815, 12.45], [4.075, 5.403, 9.823], [7.478, 3.856, 11.657], [11.648, 11.176, 0.822], [12.348, 13.032, 11.729], [1.53, 3.581, 6.855], [0.101, 8.43, 1.641], [7.587, 11.158, 1.998], [8.85, 0.675, 10.081], [13.083, 6.742, 5.929], [7.174, 7.459, 3.406], [10.565, 13.045, 7.022], [10.033, 14.667, 2.339], [14.715, 3.889, 11.228], [5.355, 5.577, 0.349], [2.196, 10.99, 4.487], [12.72, 1.757, 8.923], [14.722, 1.398, 14.792], [4.377, 12.267, 12.17], [1.533, 4.645, 1.808], [5.939, 0.601, 3.966], [5.014, 1.121, 8.238], [10.976, 6.061, 11.546], [3.479, 2.859, 2.71], [11.106, 1.914, 13.432], [7.64, 12.167, 9.608], [9.304, 6.419, 0.145], [12.906, 5.055, 0.021], [5.658, 4.825, 6.075]]}}, "structure_relaxed_by_dft": {"cubic_cell_side_angstrom": 15.036, "positions_angstrom": {"Ge": [[3.28, 1.28, 11.446], [8.821, 4.089, 8.27], [2.864, 10.441, 6.957], [2.864, 7.018, 0.882], [0.445, 0.493, 2.436], [13.849, 1.394, 11.549], [14.374, 11.157, 2.201], [7.105, 7.59, 0.833], [5.232, 11.229, 10.054], [11.216, 14.31, 14.389], [5.067, 8.652, 9.931]], "In": [[6.241, 3.909, 9.064], [4.733, 1.798, 0.458], [11.709, 7.066, 8.777], [1.293, 12.606, 9.784], [8.946, 10.221, 8.342], [8.059, 1.239, 12.839], [11.758, 10.587, 11.372], [5.776, 4.814, 3.213], [0.819, 3.603, 14.256], [2.34, 3.257, 9.874], [11.358, 14.592, 9.424], [10.905, 8.964, 14.603]], "Sb": [[3.914, 2.077, 6.149], [0.459, 8.566, 4.942], [2.481, 13.642, 2.243], [8.378, 7.192, 11.987], [7.818, 2.659, 3.47], [12.973, 6.325, 2.682], [7.506, 14.281, 1.337], [10.197, 3.482, 10.541], [13.166, 0.828, 5.482], [6.293, 9.841, 14.527], [10.506, 12.155, 3.014], [0.285, 0.35, 7.407], [12.331, 2.627, 0.973], [0.712, 9.368, 13.994], [11.475, 3.945, 5.701], [3.444, 6.36, 7.003], [4.772, 9.22, 3.73], [7.874, 14.092, 7.411]], "Te": [[11.222, 8.368, 3.708], [6.771, 12.243, 5.543], [1.193, 14.686, 11.764], [14.205, 5.916, 8.311], [3.108, 6.923, 3.953], [9.16, 2.301, 6.343], [1.772, 6.858, 13.358], [8.619, 13.582, 13.759], [14.672, 2.636, 3.875], [0.912, 12.467, 0.234], [3.862, 9.839, 0.948], [3.796, 12.62, 8.233], [12.976, 10.188, 4.838], [13.214, 8.543, 12.789], [2.09, 10.271, 11.2], [2.394, 14.709, 5.604], [9.85, 6.113, 6.813], [8.582, 10.171, 5.565], [5.013, 8.907, 6.885], [11.783, 9.898, 8.625], [7.608, 7.822, 9.21], [10.59, 4.65, 3.107], [7.47, 2.421, 0.492], [13.795, 13.785, 3.606], [5.425, 7.903, 12.627], [5.491, 14.964, 11.909], [14.369, 12.717, 7.798], [4.351, 14.097, 0.109], [3.573, 3.151, 13.349], [0.968, 8.838, 7.838], [9.186, 10.051, 12.525], [4.061, 5.564, 9.936], [7.582, 4.096, 11.797], [12.04, 11.348, 0.672], [12.37, 13.298, 11.8], [1.559, 3.465, 7.197], [0.001, 8.492, 1.682], [7.983, 11.4, 1.96], [8.882, 0.83, 10.071], [14.162, 5.826, 5.488], [7.256, 7.464, 3.422], [10.565, 13.255, 7.076], [10.192, 14.901, 2.323], [15.004, 3.875, 11.53], [5.293, 5.685, 0.402], [2.196, 11.038, 4.473], [12.818, 1.952, 9.056], [14.543, 1.013, 14.957], [4.016, 12.141, 12.232], [1.565, 4.552, 1.786], [5.892, 0.669, 3.923], [5.26, 1.29, 8.513], [11.149, 6.211, 11.358], [3.492, 2.697, 2.819], [11.063, 1.924, 13.479], [7.688, 12.348, 9.782], [9.438, 6.56, 0.018], [13.108, 5.14, 14.969], [5.728, 4.927, 6.179]]}}, "run_times": ["melt and quench on a learned NEP in LAMMPS, and an anneal on PET-MAD-S 1.6, 6 runs (100 atoms): 1,054 to 1,991 s each on 4 vCPUs (AMD EPYC).", "r²SCAN+rVV10 relaxation in VASP, 6 runs (100 atoms): 465 to 1,990 s each on 16 vCPUs (AMD EPYC).", "r²SCAN response to a field in VASP, 3 runs (100 atoms): 2,291 to 4,018 s each on 16 vCPUs (AMD EPYC, Intel Xeon).", "r²SCAN+rVV10 force constants in VASP, 3 runs (100 atoms): 695 to 1,194 s each on 16 vCPUs (AMD EPYC).", "r²SCAN+rVV10 elastic constants in VASP, 6 runs (100 atoms): 929 to 2,930 s each on 16 vCPUs (AMD EPYC, Intel Xeon).", "HSE06 levels in VASP, 4 runs (100 atoms): 191 to 269 s each on 16 vCPUs (AMD EPYC, Intel Xeon).", "r²SCAN optical spectrum in VASP, 4 runs (100 atoms): 419 to 938 s each on 16 vCPUs (AMD EPYC, Intel Xeon).", "r²SCAN response to a field in VASP, with no result: 62 s on 16 vCPUs (Intel Xeon)."]}